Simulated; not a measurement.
{"formula": "Cu6Zn2Al", "space_group": "C2/m", "property": "optical response and colour of a metal", "method": {"name": "r²SCAN", "program": "dft", "known_error": "In our tests on 21 metals, its reflectance near 633 nm missed the measured one by 4 percentage points in the median, but by 19 to 28 in copper, TiN and AuAl₂, and in an earlier test by 38 in VN."}, "notes": ["The spectrum is that of independent particles, without local fields or spin–orbit coupling. The free electrons' damping isn't calculated, but taken as 0.1 eV. The transitions between bands are smeared by 0.1 eV, and their lifetimes, which would smooth peaks and dips, are left out.", "A reflectance is a flat surface's at normal incidence, and the colour is that of its mirror reflection in daylight. They and ε are means over polarisations. The film is free-standing and has that mean ε, and the sunlight is AM1.5G. The sphere is far smaller than the wavelength, and a value for a range is a mean over photon energy.", "r²SCAN puts the filled d bands of Cu too high, so any transitions from them begin too low, in a true metal by some tenths of an eV.", "The lowest plasmon is taken as the first energy at which ε₁ rises through zero with an ε₂ under 2, or under 5 if that zero is sharp. The strongest peak of energy loss can lie far higher. Over 8 eV ε₁ often grazes zero, so the plasmon can be many eV wide, and another zero could have counted. Its energy hasn't been tested against measurement."], "values": {"unscreened_plasma_energy_of_free_electrons_eV": 8.49, "least_unscreened_plasma_energy_over_polarisations_eV": 8.04, "polarisation_of_plasmon_and_onset": "none, as they are those of the mean ε", "lowest_plasmon_eV": 12.89, "interband_onset_eV": null, "reflectance_percent": {"450 nm": 56, "550 nm": 58, "633 nm": 81, "650 nm": 83}, "permittivity_at_633_nm": {"ε1": -13, "ε2": 6.0}, "interband_ε2": {"0.5 eV": 57, "0.75 eV": 24, "1 eV": 15, "1.25 eV": 8.0, "1.5 eV": 5.0, "2 eV": 5.2, "3 eV": 11, "5 eV": 6.5}, "plasmonic_quality_−ε1/ε2_at_633_nm": 2.1, "colour_CIELAB": {"L*": 83, "a*": 13, "b*": 7, "C*": 15}, "sunlight_absorbed_by_an_opaque_piece_percent": 20, "daylight_through_a_10_nm_film_percent": 42, "width_of_hyperbolic_range_eV": 0.0, "absorption_of_a_small_sphere_in_water_um2_per_um3": {"400 to 700 nm": 22, "700 to 1350 nm": 1.2}, "mean_interband_ε2_from_800_to_2500_nm": 18}, "structure": {"cell": {"a": 7.921, "b": 3.762, "c": 7.653, "beta": 105.49}, "sites": [["Cu", "4i", 0.0037, 0, 0.3358], ["Cu", "4i", 0.3353, 0, 0.1109], ["Cu", "4i", 0.3367, 0, 0.4448], ["Zn", "4i", 0.3254, 0, 0.7671], ["Al", "2a", 0, 0, 0]], "relaxed_in": "r²SCAN", "starting_structure": "a calculated one from the Alexandria database"}, "ground_state": {"method": "r²SCAN", "program": "dft", "energy_above_hull_meV_per_atom": 38, "magnetic_order": "none"}, "notes_on_the_results": {"notes": ["The free electrons' plasma energy is 8.49 eV (8.9 at 15° from a, 8.5 along b and 8.0 at 31° from c). With the transitions between bands, the lowest plasmon lies at 12.89 eV, where the mean ε₁ rises through zero and ε₂, with the free electrons' part, is 1.4.", "Up to 8 eV, the mean ε₂ of the transitions between bands has a local peak of 11 at 2.7 eV. It is already over 1 at 0.3 eV, the lowest energy that is looked at, so no onset is given. A clear window, in which it stays under 1 just above the plasmon, is looked for only where the plasmon lies under 5 eV.", "At 633 nm, by axis, ε is −15 + 4.2i at 10° from c, −12 + 8.3i nearly perpendicular to the bc plane and −12 + 5.4i along b. Depending on the polarisation, the reflectance runs from 75 to 88%, a contrast of 13 points.", "Between 0.5 and 5 eV, a small sphere of it in water absorbs with its most prominent peak at 2.23 eV, where its cross-section for each volume is 30 μm² per μm³ and ε is −4.9 + 5.7i for the polarisation that absorbs most. By 5 eV that cross-section has risen further, to 82. The sphere's plasmon needs ε₁ near −3.5 and a small ε₂."]}, "run_times": {"this_property": ["r²SCAN single point with independent-particle optics (9 atoms, 576 k-points, 288-point k-mesh for the optics, 109 bands, k·p interpolation between the k-points): 3.1 min on 4 vCPUs (AMD EPYC)."]}}